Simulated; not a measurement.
{"formula": "Mn3Cr5O16", "space_group": "Cm", "property": "relaxed structure and formation energy", "method": {"name": "r²SCAN+U (U = 1.7 eV on Mn and 1 eV on Cr)", "program": "dft", "known_error": "On oxides and halides with a U in our tests, it missed measured formation enthalpies by 0.03 eV per atom and volumes by 1% on average. Its competing phases and elements may have used any of our builds. Put on one zero, their energies agreed within 0.13 meV per atom in nine of ten, but about one magnetic run in fifty ended in another state."}, "notes": ["A learned potential took the relaxation's first steps, and DFT finished it. No distortion of lower symmetry was looked for, except any that an order of spins or orbitals brings, so the crystal may be unstable against one.", "The hull is built from a list of measured and predicted phases of these elements, in the same method. Most of those were relaxed by a learned potential and then loosely by DFT, which in a few left the potential's cell as it was.", "The energies of the metals with a U, and of O₂, F₂ and Cl₂, each have a shift that is fitted to measured formation enthalpies.", "The states at the Fermi level are averaged over about 0.1 eV.", "A label such as Mn1 counts that element's sites, in the structure's order.", "The formation energy is relative to Mn's fitted energy, Cr's fitted energy and O₂'s fitted energy.", "r²SCAN+U can choose the wrong magnetic order, or give one to a crystal that really has none."], "caution": "Some of these results are doubtful; see the notes after them.", "values": {"formation_energy_eV_per_atom": -1.884, "energy_above_hull_meV_per_atom": 102, "band_gap_eV": 0.0, "states_at_fermi_level_per_eV_per_atom": 0.27, "unenhanced_sommerfeld_coefficient_mJ_per_K2_per_mol_of_atoms": 0.64, "density_g_per_cm3": 4.59, "volume_Å3_per_atom": 10.27, "magnetic_order": "ferromagnetic", "kind_of_order_is_decided_in_this_method": true, "net_moment_μB_per_formula_unit": 19.0, "dimensions_of_bonding": 3, "is_polar": true, "nearest_neighbours_Å": {"Cr–O": 1.85, "Mn–O": 1.87}, "neighbours": {"Mn1 and Mn2": "6 O at 1.87 to 1.95 Å [MnO₆ octahedron, angles 81 to 98°]", "Cr1, Cr2, Cr3 and Cr4": "6 O at 1.85 to 1.96 Å [CrO₆ octahedron, angles 77 to 103°]", "O1, O3, O5 and O6": "1 Cr at 1.87 to 1.95 Å and 2 Mn at 1.88 to 1.93 Å", "O2, O8, O11 and O12": "1 Mn at 1.87 to 1.89 Å and 2 Cr at 1.91 to 1.96 Å", "O4 and O7": "3 Cr at 1.89 to 1.92 Å", "O9 and O10": "2 Cr at 1.85 to 1.92 Å and 1 Mn at 1.95 Å"}, "shortest_distances_of_other_pairs_Å": {"Mn–Mn": 2.81, "Cr–Cr": 2.82, "Mn–Cr": 2.85}, "lowest_mixture_of_other_formulas": [{"formula": "CrO2", "space_group": "P4_2/mnm", "share_of_atoms": 0.625, "formation_energy_eV_per_atom": -2.077, "structure_is_from": "the Materials Project"}, {"formula": "MnO2", "space_group": "P4_2/mnm", "share_of_atoms": 0.375, "formation_energy_eV_per_atom": -1.836, "structure_is_from": "the Materials Project"}], "energy_above_that_mixture_meV_per_atom": 102}, "structure": {"cell": {"a": 9.911, "b": 5.704, "c": 8.719, "beta": 90.33}, "sites": [["Mn", "2a", 0, 0, 0], ["Mn", "4b", 0.0867, 0.2535, 0.4974], ["Cr", "2a", 0.336, 0, 0.4886], ["Cr", "2a", 0.5052, 0, 0.7719], ["Cr", "2a", 0.8407, 0, 0.2739], ["Cr", "4b", 0.2522, 0.2473, 0.9918], ["O", "2a", 0.0022, 0, 0.3868], ["O", "2a", 0.1685, 0, 0.1039], ["O", "2a", 0.1688, 0, 0.6025], ["O", "2a", 0.3439, 0, 0.8924], ["O", "2a", 0.5095, 0, 0.3834], ["O", "2a", 0.6518, 0, 0.6236], ["O", "2a", 0.7006, 0, 0.1232], ["O", "2a", 0.84, 0, 0.884], ["O", "4b", 0.0886, 0.2548, 0.8895], ["O", "4b", 0.2579, 0.2517, 0.3886], ["O", "4b", 0.411, 0.2829, 0.125], ["O", "4b", 0.4338, 0.215, 0.6225]], "relaxed_in": "r²SCAN+U (U = 1.7 eV on Mn and 1 eV on Cr)", "before_relaxation": {"source": "a calculated one from the Materials Project", "space_group": "Cm", "cell": {"a": 10.094, "b": 5.813, "c": 8.879, "beta": 90.24}, "sites": [["Mn", "2a", 0, 0, 0], ["Mn", "4b", 0.0863, 0.2532, 0.4987], ["Cr", "2a", 0.3354, 0, 0.4913], ["Cr", "2a", 0.5044, 0, 0.7737], ["Cr", "2a", 0.8412, 0, 0.2757], ["Cr", "4b", 0.2516, 0.2489, 0.9942], ["O", "2a", 0.0021, 0, 0.3882], ["O", "2a", 0.167, 0, 0.1041], ["O", "2a", 0.1676, 0, 0.6036], ["O", "2a", 0.3437, 0, 0.8945], ["O", "2a", 0.5084, 0, 0.3863], ["O", "2a", 0.65, 0, 0.6255], ["O", "2a", 0.699, 0, 0.1239], ["O", "2a", 0.8406, 0, 0.8855], ["O", "4b", 0.0879, 0.2553, 0.8909], ["O", "4b", 0.2576, 0.2519, 0.3914], ["O", "4b", 0.4098, 0.2841, 0.1263], ["O", "4b", 0.4331, 0.2146, 0.6247]]}}, "notes_on_the_results": {"notes": ["Through its 6 O, Mn1 shares edges with 5 Cr, and corners with 2 Cr. Through its 6 O, Mn2 shares edges with 2 Mn and 3 Cr, and corners with 2 Cr. Through its 6 O, each Cr shares edges with 1 to 4 Mn and 1 to 3 Cr, and corners with 0 to 4 Mn and 2 to 4 Cr (Cr–O–Cr 130 to 131°).", "No other structure of this formula was found to lie lower.", "Occupations of the d shells' natural orbitals, out of 1 for each spin, with U = 1 eV on Cr and 1.7 eV on Mn: Mn1, majority 0.99 × 2, 0.98, 0.54, 0.52 and minority 0.32, 0.30, 0.13, 0.10 × 2; Mn2, majority 0.99 × 2, 0.98, 0.53, 0.52 and minority 0.32, 0.30, 0.13, 0.11, 0.10; Cr1, majority 0.95 × 2, 0.52, 0.42, 0.37 and minority 0.31 × 2, 0.18, 0.12, 0.11; Cr2, majority 0.93 × 2, 0.67, 0.39, 0.38 and minority 0.29 × 2, 0.14, 0.10 × 2. Other sites are left out.", "The electrons with a U may settle in several states, and this is the lowest that a search found in this cell.", "The crystal comes out as a metal with its U, which suits insulators: a U favours moments, and an order of charges or orbitals that would open a gap can be missed."]}, "run_times": {"relaxation_and_ground_state": ["The learned potential PET-OMat, first guess at the structure, which DFT may not use (24 atoms): 16 s on 4 vCPUs (AMD EPYC).", "r²SCAN+U single point, 68 runs: from 16 s (48 atoms, 60 k-points, spin-polarised, light settings) to 1.8 min (48 atoms, 192 k-points, spin-polarised) on 16 vCPUs (AMD EPYC), summing to 38 min.", "r²SCAN+U single point, 7 runs (24 atoms, 24 k-points, spin-polarised, light settings): 25 to 43 s each on 4 vCPUs (AMD EPYC), summing to 4.0 min.", "r²SCAN+U search for the lowest filling of the orbitals, 2 runs (24 atoms, 16 k-points, spin-polarised, light settings): 45 s to 2.2 min each on 4 vCPUs (AMD EPYC).", "r²SCAN+U relaxation, 3 runs (spin-polarised): from 86 s (24 atoms, 180 k-points, 6 steps) to 2.6 min (48 atoms, 48 k-points, 7 steps) on 16 vCPUs (AMD EPYC), summing to 6.1 min.", "r²SCAN+U single point with band energies, 2 runs (24 atoms, 384 k-points, spin-polarised): 74 s (bands at 26 k-points) and 2.2 min (bands at 283 k-points) on 16 vCPUs (AMD EPYC).", "Together these used 13 vCPU-hours."]}}